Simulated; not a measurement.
{"formula": "CsNbN2", "space_group": "Fd-3m", "property": "lattice thermal conductivity", "of": {"temperature_K": 300}, "method": {"name": "harmonic phonons by finite displacements in r²SCAN", "program": "Our DFT code for the forces and phonopy 4.13 for the interpolation, with our own scripts for the force constants and sums", "known_error": "In our tests of r²SCAN, 11 of 136 crystals with a measured structure had an imaginary mode, and in 7 crystals whose lowest mode was at 20i to 73i cm⁻¹, VASP's lay within 9 cm⁻¹ of it."}, "notes": ["The remaining notes are on the crystal's structure and ground state.", "A real form can lie above another if it is made at high pressure or temperature. DFT can also misrank two forms, as r²SCAN puts rutile above anatase, and hcp Co above bcc.", "The gap in r²SCAN is typically 20 to 30% too narrow, by our tests."], "caution": "Some of these results are doubtful; see the notes after them.", "structure": {"origin_choice": 2, "cell": {"a": 8.894}, "sites": [["Cs", "8a", 0.125, 0.125, 0.125], ["Nb", "8b", 0.375, 0.375, 0.375], ["N", "16d", 0.5, 0.5, 0.5]], "relaxed_in": "r²SCAN", "starting_structure": "a calculated one from the Materials Project"}, "values": {"conductivity_W_per_m_K": null}, "ground_state": {"method": "r²SCAN", "program": "our DFT code", "energy_above_hull_meV_per_atom": 9, "magnetic_order": "none"}, "notes_on_the_results": {"notes": ["No conductivity was calculated, since the Boltzmann equation needs every phonon to be real.", "There are imaginary modes at 5 of the 6 wavevectors that were calculated. The lowest calculated mode is 103i cm⁻¹ at Γ. It has 100% of its kinetic energy on N. N moves furthest. So the crystal would distort at 0 K, unless zero-point motion prevents it. Heat can make such a structure stable, which harmonic phonons can't show.", "The remaining notes are on the crystal's structure and ground state.", "The crystal lies 9 meV per atom above another structure of this formula, one from the Materials Project in space group Pbca."]}, "run_times": {"this_property": ["Our DFT code, r²SCAN single point, 5 runs (8 atoms, 128 k-points): 7 to 21 s each on 4 vCPUs (AMD EPYC), summing to 84 s.", "Our DFT code, r²SCAN single point, 14 runs: from 10 s (16 atoms, 64 k-points) to 23 s (32 atoms, 32 k-points) on 16 vCPUs (AMD EPYC), summing to 3.9 min.", "Our DFT code, r²SCAN DFPT permittivity and Born charges with their ground state (8 atoms, 5×5×5 k-mesh, further k-points of its own for the field's response): 28 s on 4 vCPUs (Intel Xeon Platinum 8488C).", "phonopy, phonon spectrum and thermal properties from given force constants (8 atoms): 2 s on 4 vCPUs (AMD EPYC).", "phonopy, phonon density of states from given force constants (8 atoms): 2 s on 4 vCPUs (AMD EPYC).", "Together these used 70 vCPU-minutes."]}}